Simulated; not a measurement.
{"formula": "LaB6", "space_group": "Pm-3m", "property": "electron–phonon coupling and superconductivity", "method": {"name": "Harmonic phonons and their coupling to the electrons by linear response in r²SCAN, without spin–orbit coupling, and then the isotropic Eliashberg equations, with an assumed μ* of 0.13, the conventional value (arXiv:cond-mat/9604124), which we take at the phonons' root mean square energy", "program": "dft", "known_error": "In our tests on 39 superconductors it gave 0.3 to 5.5 times the measured transition temperature, and typically 1.3 times, on 20 its λ was typically 1.5 times the value inferred from experiment, and a few metals that hardly superconduct, or don't, got transitions of up to 12 K."}, "notes": ["The mesh of phonons stands for a supercell 12 Å wide. The electrons' smearing of 0.4 eV, with which the phonons were calculated, can hide a weak charge-density wave. For the sums over the Fermi surface, the phonons and their coupling were interpolated onto a much denser mesh.", "A transition temperature of zero means that none was found down to 0.1 K."], "caution": "Some of these results are doubtful; see the notes after them.", "structure": {"cell": {"a": 4.153}, "sites": [["La", "1a", 0, 0, 0], ["B", "6f", 0.2, 0.5, 0.5]], "relaxed_in": "r²SCAN", "starting_structure": "a measured one from the Crystallography Open Database"}, "values": {"electron_phonon_coupling_lambda": 0.23, "lambda_by_the_element_that_moves": {"La": 0.12, "B": 0.11}, "three_lowest_branches_share_of_lambda_percent": 54, "most_strongly_coupled_share_of_the_zone_that_gives_half_of_lambda_percent": 42, "superconducting_temperature_K": 0.0, "superconducting_temperature_at_other_mu_star_K": {"0.10": 0, "0.16": 0}, "superconducting_temperature_anisotropic_K": 0.0, "sommerfeld_coefficient_with_phonon_enhancement_mJ_per_K2_per_mol_of_formula_units": 2.3, "states_of_both_spins_at_fermi_level_per_eV_per_atom": 0.11, "plasma_energy_eV": 5.5, "root_mean_square_fermi_speed_1e6_m_per_s": 1.02, "coupling_weighted_logarithmic_mean_phonon_energy_meV": 30, "coupling_weighted_root_mean_square_phonon_energy_meV": 60, "lambda_times_mean_square_phonon_energy_meV2": 820, "phonon_energy_below_which_half_of_lambda_lies_meV": 14, "highest_phonon_energy_meV": 160}, "measured": ["The measured resistivity is 8.9 μΩ cm, at 300 K, by the four-point method, on a single crystal (Tanaka, thesis, 1981).", "The measured Sommerfeld coefficient is 2.6 mJ/K² per mole of formula units (quoted by Müller et al., Journal of Magnetism and Magnetic Materials, 1988).", "A measured resistivity includes scattering by defects, and in a magnet by spins.", "A measured coefficient includes the enhancement of the electrons' mass by phonons and by spin fluctuations.", "Measured: Sommerfeld coefficient 0.329 mJ/(K²·mol of atoms) (single crystal, low-temperature specific heat).", "Measured: Sommerfeld coefficient 0.371 mJ/(K² mol of atoms).", "Measured: Sommerfeld coefficient 0.371 mJ/(K²·mol of atoms) (CaB6 type).", "Measured: electron–phonon coupling constant 0.33 (by McMillan's formula, from superconducting transition temperature).", "Measured: plasma energy 4.2 eV (single crystal, conduction electrons, free-electron part of permittivity zero, Kramers-Kronig of reflectivity).", "Measured: superconducting temperature 0.1 K (powder, high-purity).", "Measured: superconducting temperature 0.122 K (inductive)."], "ground_state": {"method": "r²SCAN", "program": "dft", "energy_above_hull_meV_per_atom": 0, "magnetic_order": "none"}, "notes_on_the_results": {"notes": ["With an eighth of the points on the mesh for the Fermi surface, λ comes out 6% lower. That is usually mostly the coarser mesh's own error, and no error bar. The full mesh's density of states is within 3% of the converged one. The phonons' own mesh wasn't refined. The phonons were calculated directly at none of the wavevectors that would double the primitive cell, so an instability there could be missed."]}, "run_times": {"this_property": ["r²SCAN single point, 2 runs (7 atoms): 5 s (128 k-points) and 5 s (1,372 k-points) on 4 vCPUs (AMD EPYC).", "r²SCAN relaxation (7 atoms, 9×9×9 k-mesh, 4 steps): 7 s on 4 vCPUs (AMD EPYC).", "r²SCAN DFPT electron–phonon coupling with its ground state, Boltzmann resistivity and Eliashberg equations (7 atoms, 9×9×9 k-mesh, 3×3×3 q-mesh, 24×24×24 fine k- and q-mesh): 13 min on 16 vCPUs (AMD EPYC).", "Together these used 3.5 vCPU-hours."]}}